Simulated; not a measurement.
{"formula": "CaMgSe2", "space_group": "R-3m", "property": "point defect", "of": {"defect": "N on Se's site"}, "method": {"name": "r²SCAN supercell at one k-point, searched from several starting structures in PBEsol, corrected for its size, and set against HSE06's band edges", "program": "VASP 6.6.1, with our DFT code for the band edges and the permittivity, and pydefect 0.10.1 for the correction", "known_error": "Twenty-four acceptors' levels were 0.26 eV from measured ones on average, and mostly too deep; formation energies were 0.5 eV off for Schottky and Frenkel pairs, nearly all in halides, and a like calculation of neutral oxygen vacancies was 0.8 eV off."}, "notes": ["Charges from +3 to −1 were calculated, in a supercell of 48 atoms whose images lie 10.7 Å apart. There, at one mean-value k-point, away from Γ, VASP relaxed 19 defect structures with PBEsol, and then, with r²SCAN, the best at each charge that the defect held. A relaxation stops, often at its first step in the second functional, once it is predicted to gain under 4 meV more in the first or 8 meV in the second, and that gain is counted. One that runs out of steps may have up to 50 meV left. The size correction (after Kumagai and Oba) uses a static permittivity of 13.6 to 13.7 by axis.", "N₂ is taken as no richer than at 1000 K and 1 bar, and all else is at 0 K.", "The remaining notes are on the crystal's structure and ground state.", "The gap in r²SCAN is typically 20 to 30% too narrow, by our tests."], "caution": "Some of these results are doubtful; see the notes after them.", "structure": {"cell": {"a": 4.034, "c": 19.771}, "sites": [["Ca", "3a", 0, 0, 0], ["Mg", "3b", 0, 0, 0.5], ["Se", "6c", 0, 0, 0.2433]], "relaxed_in": "r²SCAN", "starting_structure": "a calculated one from the Alexandria database"}, "values": {"host_band_gap_eV": 3.37, "stable_charges": null, "transition_levels": [{"charges": "+2/+1", "above_valence_band_eV": null, "below_conduction_band_eV": null}, {"charges": "+1/-1", "above_valence_band_eV": null, "below_conduction_band_eV": null}], "formation_energy_with_fermi_level_at_valence_band_top_eV": {"+2": 2.2, "+1": null, "-1": 3.39}, "formation_energy_with_fermi_level_in_mid_gap_eV": 1.71, "growth_for_these_energies": {"favours_the_defect": "most", "chemical_potentials_from_elements_at_0_K_eV": {"N": -1.03, "Se": -2.1}, "in_equilibrium_with": ["the phases into which the crystal would decompose, in its place", "N₂ gas at 1000 K and 1 bar", "solid MgSe from the Materials Project", "solid Mg₃N₂ from the Materials Project"]}, "unpaired_electrons": {"+2": 1, "+1": 0, "-1": 0}}, "ground_state": {"method": "r²SCAN", "program": "our DFT code", "energy_above_hull_meV_per_atom": 27, "magnetic_order": "none"}, "notes_on_the_results": {"notes": ["Aligned by the mean electrostatic potential, HSE06's valence-band top lies 0.31 eV below r²SCAN's, and its conduction-band bottom 0.15 eV above r²SCAN's, whose gap is 2.90 eV with the supercell's settings. Unless it is said below, a deep level stays put while those edges move, so its depth changes by that edge's shift.", "At a charge of −1, it has 3 Mg at 2.20 Å and 3 Ca at 2.60 to 2.63 Å, where Se had 3 Mg at 2.78 Å and 3 Ca at 2.93 Å. At a charge of +2, with one unpaired electron and 80% of the atoms' spin on one N, it has 1 Se at 1.88 Å and 2 Mg at 2.12 Å, where Se had 3 Mg at 2.78 Å and 3 Ca at 2.93 Å (of which 3 Ca are now 3.72 to 4.83 Å away and 1 Mg is now 3.79 Å away), and lies 2.0 Å off the site.", "At a charge of +1 it or the atoms near it can rearrange, but the best such structure that was found misses being stable by 0.51 eV where it comes nearest: it has 1 Se at 1.92 Å and 2 Mg at 2.07 Å, where Se had 3 Mg at 2.78 Å and 3 Ca at 2.93 Å (of which 3 Ca are now 4.32 to 5.15 Å away and 1 Mg is now 3.68 Å away), and lies 2.4 Å off the site.", "These energies put the crystal 27 meV per atom above its competing phases of other formulas, which is within the functional's error, so it is taken as level with them, which narrows the chemical potentials' range or fixes them.", "The following capture's numbers are only for information, and aren't settled, since one of its two states is never stable. At a charge of 0 the defect can capture an electron from the conduction-band bottom, which frees 3.01 eV. The atoms then move, by 2.8 amu^½ Å in mass-weighted distance, and give 0.84 eV to phonons, so the emission peaks at 2.17 eV. Of that relaxation, 0.23 eV is the correction for the cell's size, mostly for the ions' polarisation beyond it. The motion and its forces are only those within the cell. By the forces that set off that motion, the phonons' mean energy is 29 meV, and so the Huang–Rhys factor is 29. That makes the band 0.37 eV wide at half its height in the cold, and 0.52 eV at 300 K. The two states' parabolas cross 1.4 eV up, which is the classical barrier to capture without light. Any error in HSE06's gap passes into these energies. This capture is at the level (0/−1), 0.35 eV above the valence-band top and 3.01 eV below the conduction-band bottom. That isn't among the levels above, since the state at a charge of 0 misses being stable by 0.04 eV where it comes nearest. In that state the hole traps itself. 68% of its orbital is on one N. The N's 3 bonds to Mg, of 2.20 Å, lengthen by between 0.05 and 0.20 Å, and its 3 bonds to Ca, of 2.60 to 2.63 Å, lengthen by between 0.18 and 0.31 Å.", "The closed shell at a charge of +1 came out unstable beside a stable open one, from whose structure it wasn't started. So a lower form or spin of it may have been missed, and its energy and levels aren't settled.", "These numbers aren't settled, and are only for information. The charges that came out stable are +2 and −1. With the Fermi level at the valence-band top, the formation energy came out at 3.11 eV at a charge of +1. Counted from the valence-band top, the runs put the level (+2/−1) at 0.40 eV.", "With the Fermi level at the valence-band top, the formation energy is 3.04 eV at a charge of 0. By these runs that charge is never stable.", "At a charge of +2 it has moved so far that it is really an interstitial beside a vacancy. Only the nearest neighbours are listed, so longer bonds may be left out. HSE06 often makes so wide a gap too narrow, by a few tenths of an eV or, in the widest, by over 2 eV, so levels may lie further from one edge or both than is given, and one just inside the true gap may be missed. The edges' error also passes into the formation energies of charged states, and of those with a shallow or localised carrier."]}, "run_times": {"this_property": ["Our DFT code, r²SCAN single point (4 atoms, 108 k-points): 3 s on 4 vCPUs (Intel Xeon).", "Our DFT code, HSE06 single point (4 atoms, 108 k-points): 6 s on 16 vCPUs (Intel Xeon).", "Our DFT code, r²SCAN single point with band energies (4 atoms, 196 k-points, bands at 4 k-points): 4 s on 4 vCPUs (Intel Xeon).", "Our DFT code, r²SCAN DFPT Γ-point phonons, permittivity and Born charges with their ground state (4 atoms, 108 k-points, further k-points of its own for the field's response): 26 s on 4 vCPUs (AMD EPYC).", "pydefect, finite-size charge corrections, 28 runs: 2 to 5 s each on 4 vCPUs (AMD EPYC), summing to 74 s.", "Its runs, timed or not, include those on the perfect crystal, and any on an element, but not those behind its hull of competing phases."]}}